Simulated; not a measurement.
{"formula": "Ca3Fe2Si3O12", "space_group": "Ia-3d", "property": "relaxed structure and ground state", "method": {"name": "r²SCAN", "program": "dft", "in_general": "The crystal is relaxed with density functional theory in a plane-wave PAW code, using r²SCAN, a meta-GGA functional, with spin. DFT starts from a learned potential's guess (PET-MAD or PET-OMat) where that lies near the starting structure, and from the starting structure too where the guess goes far. A few collinear magnetic orders are tried wherever a moment survives, and the relaxation keeps the starting symmetry unless such an order lowers it. All this is at 0 K, for perfectly ordered crystals, without zero-point energy, spin–orbit coupling, a Hubbard U or long-range dispersion forces."}, "values": {"volume_Å3_per_atom": 10.98, "density_g_per_cm3": 3.84, "formation_energy_eV_per_atom": -2.885, "cohesive_energy_eV_per_atom": 6.07, "band_gap_eV": 1.97, "least_direct_gap_eV": 2.0, "magnetic_order": "antiferromagnetic", "net_spin_moment_μB_per_formula_unit": 0.0, "largest_atomic_spin_moment_μB": 3.99}, "structure": {"cell": {"a": 12.065}, "sites": [["Ca", "24c", 0.125, 0, 0.25], ["Fe", "16a", 0, 0, 0], ["Si", "24d", 0.375, 0, 0.25], ["O", "96h", 0.0395, 0.049, 0.6557]], "relaxed_in": "r²SCAN", "starting_structure": "a measured one from the Crystallography Open Database", "before_relaxation": {"space_group": "Ia-3d", "cell": {"a": 12.064}, "sites": [["Ca", "24c", 0.125, 0, 0.25], ["Fe", "16a", 0, 0, 0], ["Si", "24d", 0.375, 0, 0.25], ["O", "96h", 0.0393, 0.0486, 0.6554]]}}, "measured": ["Measured at an unlisted temperature: a = 12.064 Å (Pilati et al., Acta Crystallographica B, 1996; COD 2101484). The relaxed volume is the same. In the measured cell, the relaxed fractional coordinates put every atom within 0.01 Å of its measured place."], "notes_on_the_results": {"notes": ["Relaxed Ca₃Fe₂Si₃O₁₂: space group Ia-3d, 80 atoms in the primitive cell, 10.98 Å³ per atom, 3.84 g/cm³", "Neighbours: Ca has 8 O (4 at 2.36 and 4 at 2.50 Å). Fe has 6 O at 2.03 Å [FeO₆ octahedron]. Si has 4 O at 1.65 Å [SiO₄ tetrahedron, angles 102 to 113°]. O has 1 Si at 1.65 Å, 1 Fe at 2.03 Å (Si–O–Fe 133°) and 2 Ca at 2.36 and 2.50 Å. The shortest Ca–Si distance is 3.02 Å, Ca–Fe 3.37 Å, Fe–Si 3.37 Å, Ca–Ca 3.69 Å and Si–Si 3.69 Å.", "Formation energy: −2.885 eV per atom, from fcc Ca (space group Fm-3m), ferromagnetic bcc Fe (space group Im-3m), Si (space group Fd-3m) and O₂ molecules.", "Magnetism: antiferromagnetic, with no net moment. Spins are opposed in half of the Fe–Fe pairs at 5.22 Å and in all at 6.03 Å. The spins form (111) layers 1.7 Å apart, two up and two down. The moments within atomic spheres, whose radii are about 0.4 of each atom's shortest bond and so grow with it, are Fe ±3.99, O ±0.09 μB.", "This is the lowest state found from 16 collinear starts. On the structure relaxed from parallel spins, rougher runs with fewer k-points give the states these energies in meV per Fe, by the share of Fe–Fe pairs that are opposed: this order (half at 5.22 Å and all at 6.03 Å), −12.4; half at 5.22 Å and 2/3 at 6.03 Å, −10.1; 5/8 at 5.22 Å and half at 6.03 Å, −9.8; half at 5.22 Å and 7/12 at 6.03 Å, −9.3; all at 5.22 Å and none at 6.03 Å, −9.0; parallel, 0. With the full k-points, and relaxed only where that promised a gain, this state lies 12.3 meV per Fe below parallel spins. Relaxing this order promised next to no gain, so its structure is the one to which the parallel start relaxed. The list leaves out further states, from −8.7 up.", "Band gap (r²SCAN): 1.97 eV, indirect. The least direct gap is 2.00 eV. That is in the zone of the magnetic cell, which is twice as large as the crystal's primitive cell and folds its bands."]}, "run_times": {"this_calculation": ["The learned potential PET-OMat, first guess at the structure, which DFT may not use (80 atoms): 8 s on 4 vCPUs (Intel Xeon).", "r²SCAN single point, 19 runs (spin-polarised): from 12 s (80 atoms, 2×2×2 k-mesh, light settings) to 4.0 min (160 atoms, 32 k-points) on 16 vCPUs, summing to 13 min.", "r²SCAN single point (80 atoms, 2×2×2 k-mesh, light settings): 14 s on 4 vCPUs (AMD EPYC).", "r²SCAN relaxation (80 atoms, 3×3×3 k-mesh, spin-polarised, 5 steps): 46 s on 16 vCPUs (Intel Xeon).", "r²SCAN single point with band energies, 2 runs (160 atoms, 32 k-points, spin-polarised): 2.3 min (bands at 6 k-points) and 4.8 min (bands at 4 k-points) on 16 vCPUs.", "Together these used 5.6 vCPU-hours."]}}